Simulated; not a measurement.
{"material": "amorphous SiO₂/largely crystalline HfO₂ with an oxide layer of 75% Nb and 25% Te", "family": "dipole layers between amorphous silica and largely crystalline hafnia", "design": {"dopant": "Te", "codopant": "Nb", "share": 75}, "added_cations_1e14_per_cm2": {"Nb": 5.44, "Te": 1.81}, "method": "Learned potentials made this structure. NEP89 quenched the two films, and PET-MAD relaxed them, and then, with every mass set to 25 u, melted the middle of the stack at 5000 K, held it at 3200 K for 4.5 ps, cooled it to 1400 K in 9 ps and then to 100 K, and relaxed it. r²SCAN at 500 eV (PAW, Γ point, dipole correction) then relaxed it for up to 12 steps, towards 0.12 eV/Å. Atoms tagged 0 stayed where the potentials put them, and those tagged 2 moved as one body. The undoped stacks' and crystalline oxides' values were calculated beforehand in the DFT code, with the same PAW files. A threshold shift is the vacuum step of a blank, which is the same stack with a layer of HfO₂, less this stack's.", "check_against_measurements": "This method missed its check: for six elements, differences between mean shifts were 0.32 V off, where 0.25 was allowed and predicting no change gives 0.44. That supports a large change's direction, and not its size. The other quantities are unchecked. No measured shift was compared for Nb. No measured shift was compared for Te.", "limits": "There is no silicon channel, gate metal or fixed charge, and the layer was put at the interface by hand. The potentials have no explicit long-range electrostatics. PET-MAD's energies favour large dipoles more than r²SCAN's do, so it probably exaggerates differences between layers. The slab's free faces can set its gap. The melt's height is fixed by an assumed volume for each oxide, which the added thickness mostly repeats.", "note": "This is one small glass. Its step scatters from glass to glass by 0.6 to 1.2 V, depending on the layer, so only the mean of many is a prediction. A state's shares are as the DFT code divides it among the atoms, and another division would give other shares.", "zero_of_the_shifts": "The blank only adds HfO₂ to HfO₂, which should shift nothing, yet its vacuum step lies 0.26 ± 0.05 V from that of the stack with no layer, for an unknown cause. So the zero of these shifts is unsure by about that much, and those from the blank were mostly more negative than the measured ones.", "threshold_shift_of_all_cells_V": {"mean": -0.487, "standard_error": 0.064, "cells": 126, "mean_from_the_stack_with_no_layer": -0.21}, "r2SCAN": {"vacuum_step_hafnia_less_silica_eV": -0.511, "slab_gap_eV": 2.966, "highest_filled_state_shares": {"O": 0.82, "Si": 0.0, "Hf": 0.04, "Te": 0.13, "Nb": 0.01}, "lowest_empty_state_shares": {"O": 0.3, "Si": 0.01, "Hf": 0.03, "Te": 0.0, "Nb": 0.65}, "threshold_shift_V": -1.35, "largest_force_left_eV_per_angstrom": 0.071, "dopants": {"Nb": {"effective_coordination_number": 4.58, "oxygen_bond_angstrom": 1.933, "share_of_its_oxygens_on_Si": 0.0, "share_of_its_oxygens_on_Hf": 0.67}, "Te": {"effective_coordination_number": 3.91, "oxygen_bond_angstrom": 1.986, "share_of_its_oxygens_on_Si": 0.0, "share_of_its_oxygens_on_Hf": 0.75}}, "Si_O_Si_bridges": 48, "oxygens_on_one_Si": 0, "O_O_bonds": 0}, "structure_from_the_learned_potentials": {"cell_angstrom": [10.5, 10.5, 30.0], "elements": "O O O O Si O Si O O O O O Si O O Si Si Si O Si Si O O O Si O Si O O Si O O O Si O O O O O Si Si O O Si O O O O O Si Si O O O O O O Si Si O Si O O O Si Si O O Si O O Si O Hf Hf O O O O O O O O O O O O Hf O O Hf Hf O O O Hf Hf O O Hf O Hf Hf O Hf Hf Hf Hf O O Hf O Hf O O O O O O O O O O Hf O O O O Hf Hf Hf Hf O O O O Hf O Hf O O Hf O O O Te O O O O Nb O O O O O O O Te O O Nb Nb O O Nb O O Nb O Nb", "tags": "010011110010000101000110111100010010000011101100100010111111000110101101212112222211122112221222111211121121112222121111211121222112122222212111111111111111111111111111111", "positions_angstrom": [[7.958, 3.794, 7.733], [6.062, 8.442, 10.14], [5.118, 6.359, 5.433], [9.864, 5.05, 6.182], [2.885, 9.722, 9.649], [0.905, 2.883, 9.941], [3.476, 4.265, 10.99], [6.214, 10.059, 12.14], [9.252, 0.925, 7.884], [0.346, 1.408, 5.752], [4.949, 4.22, 11.666], [6.62, 9.999, 7.747], [1.799, 3.466, 8.696], [5.679, 4.941, 7.522], [5.818, 0.955, 5.574], [0.219, 7.709, 12.143], [1.825, 1.175, 6.429], [5.924, 8.486, 11.763], [1.164, 7.209, 6.64], [4.845, 2.131, 6.125], [5.746, 4.946, 5.889], [6.54, 3.654, 9.785], [6.684, 2.24, 11.951], [1.703, 10.051, 6.435], [1.689, 1.935, 11.034], [4.557, 7.803, 12.383], [8.085, 6.384, 11.907], [7.488, 4.86, 12.022], [5.318, 7.782, 7.763], [0.31, 5.913, 7.214], [3.46, 8.271, 6.088], [2.696, 3.025, 11.735], [8.858, 8.914, 8.914], [5.643, 9.071, 8.696], [2.882, 8.642, 10.829], [2.117, 8.838, 8.513], [7.311, 4.863, 5.424], [4.976, 3.59, 5.373], [1.847, 2.175, 7.717], [2.095, 8.552, 6.915], [9.401, 7.49, 9.485], [10.434, 9.247, 12.573], [7.582, 0.547, 10.049], [9.296, 1.217, 6.255], [6.286, 7.24, 17.263], [3.235, 3.913, 9.394], [4.357, 10.012, 9.014], [9.771, 6.56, 8.239], [8.254, 6.7, 10.322], [6.4, 3.652, 8.206], [5.002, 7.804, 6.163], [8.697, 2.614, 5.679], [0.158, 7.661, 10.505], [8.28, 0.032, 5.706], [10.101, 0.144, 10.291], [8.652, 0.621, 12.455], [3.092, 5.849, 11.176], [8.902, 0.026, 9.2], [7.251, 0.746, 11.65], [1.709, 7.336, 12.687], [6.719, 10.214, 6.11], [3.318, 1.574, 5.851], [5.481, 2.404, 7.635], [0.752, 1.313, 12.205], [10.117, 0.191, 11.923], [8.514, 4.124, 6.237], [2.393, 0.664, 10.237], [6.064, 8.851, 5.485], [6.462, 3.748, 11.38], [7.037, 7.517, 12.492], [1.253, 4.799, 7.946], [3.078, 7.363, 11.787], [6.36, 2.402, 22.804], [3.463, 9.238, 20.389], [7.825, 2.4, 24.196], [4.982, 0.714, 20.955], [9.238, 3.928, 16.889], [1.107, 5.903, 22.807], [1.107, 9.407, 22.803], [1.11, 2.406, 22.813], [9.083, 9.416, 22.606], [3.871, 7.656, 24.562], [7.604, 7.484, 20.832], [7.736, 0.741, 20.665], [4.423, 10.347, 18.631], [6.677, 4.148, 24.626], [3.834, 9.417, 22.607], [6.267, 0.738, 19.198], [2.482, 7.755, 16.685], [3.869, 4.154, 24.573], [5.247, 7.651, 23.097], [7.829, 5.9, 24.195], [3.977, 4.309, 16.628], [1.432, 7.655, 24.615], [9.085, 2.404, 22.614], [5.241, 0.653, 23.096], [8.422, 5.742, 17.016], [6.56, 4.395, 17.139], [2.63, 0.507, 16.68], [10.491, 0.656, 23.098], [2.431, 0.659, 20.517], [8.639, 9.288, 20.577], [6.193, 7.438, 19.354], [6.682, 7.651, 24.622], [8.988, 5.99, 20.524], [0.934, 4.185, 19.206], [7.83, 9.404, 24.192], [8.862, 2.46, 20.513], [10.181, 5.82, 18.8], [10.307, 0.592, 20.91], [2.579, 5.903, 24.192], [6.356, 9.402, 22.807], [2.578, 2.404, 24.201], [9.117, 4.155, 24.569], [10.061, 7.715, 20.949], [1.425, 0.653, 24.625], [10.275, 4.234, 20.943], [7.534, 5.808, 18.951], [2.167, 5.8, 18.367], [4.953, 7.65, 20.963], [9.116, 0.652, 24.571], [2.401, 4.206, 20.632], [9.674, 0.888, 16.346], [3.436, 5.971, 20.562], [6.674, 0.653, 24.621], [7.333, 2.468, 15.507], [3.867, 0.656, 24.569], [1.429, 4.157, 24.627], [10.494, 7.656, 23.094], [3.65, 2.391, 20.46], [3.852, 6.265, 17.238], [10.493, 4.152, 23.101], [8.968, 7.694, 17.634], [9.084, 5.906, 22.61], [9.121, 7.657, 24.563], [3.837, 5.901, 22.61], [2.578, 9.408, 24.191], [3.834, 2.408, 22.615], [5.241, 4.149, 23.101], [4.97, 4.085, 20.986], [6.358, 5.899, 22.81], [6.259, 4.105, 19.341], [2.424, 7.588, 20.832], [10.152, 2.587, 18.969], [5.033, 2.471, 18.972], [0.855, 0.405, 19.214], [4.883, 9.184, 15.957], [7.555, 2.511, 18.796], [10.489, 6.198, 16.205], [9.533, 6.672, 12.625], [2.951, 2.452, 16.751], [7.718, 4.127, 20.77], [7.509, 0.436, 17.495], [4.863, 5.665, 19.021], [1.844, 9.23, 18.944], [4.16, 7.97, 18.575], [7.74, 9.013, 15.513], [7.58, 6.23, 15.233], [5.689, 3.673, 15.568], [0.22, 8.984, 16.526], [4.75, 2.061, 15.885], [8.901, 9.578, 16.861], [0.593, 7.302, 17.426], [4.703, 6.577, 15.31], [1.68, 3.014, 15.76], [8.493, 2.196, 16.934], [6.894, 9.279, 19.314], [2.389, 2.754, 18.601], [3.556, 9.438, 17.16], [9.63, 9.833, 18.863], [6.272, 7.579, 15.475]]}, "structure_after_r2SCAN": {"cell_angstrom": [10.5, 10.5, 30.0], "elements": "O O O O Si O Si O O O O O Si O O Si Si Si O Si Si O O O Si O Si O O Si O O O Si O O O O O Si Si O O Si O O O O O Si Si O O O O O O Si Si O Si O O O Si Si O O Si O O Si O Hf Hf O O O O O O O O O O O O Hf O O Hf Hf O O O Hf Hf O O Hf O Hf Hf O Hf Hf Hf Hf O O Hf O Hf O O O O O O O O O O Hf O O O O Hf Hf Hf Hf O O O O Hf O Hf O O Hf O O O Te O O O O Nb O O O O O O O Te O O Nb Nb O O Nb O O Nb O Nb", "tags": "010011110010000101000110111100010010000011101100100010111111000110101101212112222211122112221222111211121121112222121111211121222112122222212111111111111111111111111111111", "positions_angstrom": [[7.958, 3.794, 7.733], [6.076, 8.428, 10.125], [5.118, 6.359, 5.433], [9.864, 5.05, 6.182], [2.884, 9.725, 9.65], [0.916, 2.89, 9.947], [3.494, 4.272, 10.973], [6.271, 10.009, 12.139], [9.252, 0.925, 7.884], [0.346, 1.408, 5.752], [4.977, 4.236, 11.618], [6.62, 9.999, 7.747], [1.799, 3.466, 8.696], [5.679, 4.941, 7.522], [5.818, 0.955, 5.574], [0.231, 7.706, 12.13], [1.825, 1.175, 6.429], [5.926, 8.465, 11.738], [1.164, 7.209, 6.64], [4.845, 2.131, 6.125], [5.746, 4.946, 5.889], [6.546, 3.586, 9.77], [6.653, 2.198, 11.94], [1.703, 10.051, 6.435], [1.71, 1.939, 11.035], [4.555, 7.812, 12.352], [8.119, 6.315, 11.905], [7.551, 4.786, 11.934], [5.318, 7.782, 7.763], [0.31, 5.913, 7.214], [3.46, 8.271, 6.088], [2.732, 3.024, 11.722], [8.858, 8.914, 8.914], [5.643, 9.071, 8.696], [2.873, 8.646, 10.827], [2.117, 8.838, 8.513], [7.311, 4.863, 5.424], [4.976, 3.59, 5.373], [1.847, 2.175, 7.717], [2.095, 8.552, 6.915], [9.406, 7.492, 9.488], [10.446, 9.243, 12.554], [7.595, 0.533, 10.051], [9.296, 1.217, 6.255], [6.514, 6.678, 16.624], [3.238, 3.914, 9.379], [4.357, 10.012, 9.014], [9.771, 6.56, 8.239], [8.261, 6.715, 10.334], [6.4, 3.652, 8.206], [5.002, 7.804, 6.163], [8.697, 2.614, 5.679], [0.174, 7.659, 10.49], [8.28, 0.032, 5.706], [10.122, 0.146, 10.282], [8.68, 0.633, 12.439], [3.099, 5.85, 11.152], [8.914, 0.024, 9.205], [7.272, 0.722, 11.654], [1.716, 7.326, 12.674], [6.719, 10.214, 6.11], [3.318, 1.574, 5.851], [5.481, 2.404, 7.635], [0.78, 1.313, 12.202], [10.144, 0.194, 11.917], [8.514, 4.124, 6.237], [2.403, 0.673, 10.222], [6.064, 8.851, 5.485], [6.473, 3.708, 11.356], [6.975, 7.398, 12.47], [1.253, 4.799, 7.946], [3.076, 7.358, 11.774], [6.532, 1.83, 22.178], [3.653, 8.678, 19.766], [7.997, 1.827, 23.57], [5.145, 0.129, 20.322], [9.31, 3.429, 16.245], [1.279, 5.33, 22.181], [1.28, 8.834, 22.177], [1.282, 1.833, 22.187], [9.255, 8.843, 21.98], [4.043, 7.084, 23.936], [7.77, 6.908, 20.202], [7.908, 0.176, 20.03], [4.583, 9.779, 17.994], [6.85, 3.576, 24.0], [4.006, 8.844, 21.981], [6.437, 0.163, 18.568], [2.654, 7.182, 16.042], [4.042, 3.582, 23.947], [5.419, 7.078, 22.471], [8.002, 5.327, 23.569], [4.098, 3.717, 16.004], [1.605, 7.083, 23.989], [9.258, 1.831, 21.988], [5.413, 0.08, 22.47], [8.488, 5.237, 16.376], [6.644, 3.889, 16.526], [2.787, -0.065, 16.025], [10.664, 0.083, 22.472], [2.592, 0.085, 19.895], [8.798, 8.706, 19.963], [6.36, 6.873, 18.712], [6.855, 7.078, 23.996], [9.152, 5.417, 19.9], [1.088, 3.609, 18.556], [8.002, 8.832, 23.566], [9.03, 1.895, 19.883], [10.34, 5.245, 18.174], [10.491, 0.055, 20.274], [2.752, 5.33, 23.566], [6.529, 8.829, 22.181], [2.75, 1.831, 23.575], [9.289, 3.582, 23.943], [10.226, 7.139, 20.324], [1.598, 0.08, 23.999], [10.449, 3.644, 20.302], [7.687, 5.233, 18.346], [2.275, 5.212, 17.646], [5.124, 7.085, 20.329], [9.289, 0.08, 23.945], [2.562, 3.651, 19.982], [9.86, 0.35, 15.747], [3.612, 5.401, 19.973], [6.846, 0.08, 23.995], [7.432, 1.884, 15.002], [4.04, 0.083, 23.943], [1.601, 3.584, 24.001], [10.667, 7.083, 22.468], [3.811, 1.818, 19.837], [4.0, 5.686, 16.616], [10.666, 3.58, 22.475], [9.141, 7.13, 17.045], [9.256, 5.333, 21.984], [9.294, 7.084, 23.937], [4.009, 5.328, 21.984], [2.751, 8.835, 23.565], [4.007, 1.835, 21.989], [5.414, 3.576, 22.475], [5.132, 3.516, 20.364], [6.53, 5.326, 22.184], [6.412, 3.543, 18.727], [2.602, 7.023, 20.178], [10.272, 2.04, 18.282], [5.189, 1.901, 18.354], [1.033, -0.177, 18.581], [5.043, 8.603, 15.334], [7.697, 1.958, 18.176], [10.64, 5.632, 15.536], [9.55, 6.669, 12.601], [3.072, 1.884, 16.139], [7.88, 3.552, 20.155], [7.734, -0.136, 16.915], [5.001, 5.098, 18.402], [2.047, 8.682, 18.291], [4.345, 7.401, 17.914], [7.928, 8.458, 14.949], [7.723, 5.72, 14.563], [5.821, 3.088, 14.974], [0.409, 8.416, 15.915], [4.864, 1.486, 15.243], [9.103, 9.017, 16.253], [0.742, 6.68, 16.788], [4.867, 5.99, 14.716], [1.741, 2.47, 15.244], [8.689, 1.654, 16.365], [7.054, 8.711, 18.705], [2.55, 2.157, 17.999], [3.687, 8.868, 16.531], [9.84, 9.234, 18.271], [6.39, 7.059, 14.823]]}, "run_times": ["melt and quench of 2 cells with the learned potential PET-MAD, 64 runs (171 atoms): 3,088 to 7,959 s each on 4 vCPUs (AMD EPYC, Intel Xeon).", "r²SCAN relaxation, 128 runs (171 atoms): 127 to 1,144 s each on 16 vCPUs (AMD EPYC, Intel Xeon).", "HSE06 single point, 4 runs (171 atoms): 452 to 833 s each on 16 vCPUs (AMD EPYC, Intel Xeon)."]}